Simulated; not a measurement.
{"formula": "Ni(UO2)2(PO4)2·12H2O", "space_group": "P-1", "property": "band gap", "method": {"name": "HSE06, without phonons or spin–orbit coupling, but for the values that name the coupling", "program": "dft", "known_error": "In our tests on 44 magnetic insulators of 3d metals, HSE06 missed the measured gap, mostly an edge of absorption, by 0.7 eV on average, and was usually too wide."}, "notes": ["Excitations within a partly filled d shell can absorb light far below this gap.", "That is with the moments along c, and is only an estimate, since a magnet's band edges may be other states in the two methods.", "Coordinates of k are in the reciprocal axes of the conventional cell.", "The remaining notes are on the crystal's structure and ground state.", "r²SCAN+U+rVV10 can choose the wrong magnetic order, or give one to a crystal that really has none."], "caution": "The crystal's structure or ground state is in some doubt; see the notes after the results.", "structure": {"cell": {"a": 6.91, "b": 6.913, "c": 10.953, "alpha": 81.81, "beta": 82.85, "gamma": 88.71}, "sites": [["Ni", "1a", 0, 0, 0], ["U", "2i", 0.2688, 0.7685, 0.4263], ["H", "2i", 0.0806, 0.5327, 0.8055], ["H", "2i", 0.105, 0.0644, 0.7436], ["H", "2i", 0.1037, 0.4311, 0.2671], ["H", "2i", 0.1358, 0.6515, 0.0896], ["H", "2i", 0.1474, 0.275, 0.0952], ["H", "2i", 0.2588, 0.9301, 0.8136], ["H", "2i", 0.2692, 0.8186, 0.0991], ["H", "2i", 0.2566, 0.2727, 0.96], ["H", "2i", 0.3461, 0.3767, 0.7514], ["H", "2i", 0.3844, 0.5565, 0.819], ["H", "2i", 0.4465, 0.1764, 0.274], ["H", "2i", 0.4386, 0.1874, 0.1322], ["P", "2i", 0.2461, 0.2558, 0.5023], ["O", "2i", 0.058, 0.1885, 0.5871], ["O", "2i", 0.0617, 0.4423, 0.1846], ["O", "2i", 0.1464, 0.0182, 0.8244], ["O", "2i", 0.1894, 0.7744, 0.0413], ["O", "2i", 0.2115, 0.187, 0.0382], ["O", "2i", 0.2326, 0.7301, 0.592], ["O", "2i", 0.2111, 0.4446, 0.4149], ["O", "2i", 0.315, 0.0968, 0.4211], ["O", "2i", 0.3093, 0.8141, 0.2598], ["O", "2i", 0.3064, 0.4366, 0.8257], ["O", "2i", 0.4027, 0.2896, 0.5851], ["O", "2i", 0.4774, 0.7859, 0.8071]], "relaxed_in": "r²SCAN+U+rVV10 (U = 2.4 eV on Ni)", "starting_structure": "a measured one from the Crystallography Open Database"}, "values": {"band_gap_eV": 4.23, "gap_type": "direct", "valence_top_at": "zone-boundary point k = (0, 0, 0.5)", "conduction_bottom_at": "zone-boundary point k = (0, 0, 0.5)", "least_direct_gap_eV": 4.23, "band_gap_with_spin_orbit_eV": 4.08, "sizes_of_the_largest_moments_within_atomic_spheres_μB": {"Ni": 1.75}}, "ground_state": {"method": "r²SCAN+U+rVV10", "program": "dft", "energy_above_hull_meV_per_atom": 0, "band_gap_eV": 2.38, "band_gap_with_spin_orbit_eV": 2.24, "magnetic_order": "ferromagnetic", "kind_of_order_is_decided_in_this_method": false}, "notes_on_the_results": {"notes": ["Both edges belong to the minority spin.", "The valence bands are as high at the zone-boundary point k = (0.5, 0, 0), to within 0.01 eV.", "The conduction bands are as low at Γ, to within 0.01 eV.", "A uranyl group also absorbs light from about 2.5 eV (Skrodzki et al., 2018, Sci. Rep. 8, 11629), by an excitation within the group, which a band gap leaves out.", "The gap with spin–orbit coupling is HSE06's, less the 0.15 eV that the coupling takes from the gap in r²SCAN+U+rVV10 on this structure.", "The remaining notes are on the crystal's structure and ground state.", "The magnetic order is undecided, since the lowest states are too close to rank with confidence."]}, "run_times": {"this_property": ["HSE06 single point with band energies (53 atoms, 18 k-points, bands at 6 k-points, spin-polarised): 8.3 min on 32 vCPUs (AMD EPYC)."]}}